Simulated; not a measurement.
{"material": "amorphous SiO₂/largely crystalline HfO₂ with an oxide layer of 75% Ba and 25% Ga", "family": "dipole layers between amorphous silica and largely crystalline hafnia", "design": {"dopant": "Ba", "codopant": "Ga", "share": 25}, "added_cations_1e14_per_cm2": {"Ba": 5.44, "Ga": 1.81}, "method": "Learned potentials made this structure. NEP89 quenched the two films, and PET-MAD relaxed them, and then, with every mass set to 25 u, melted the middle of the stack at 5000 K, held it at 3200 K for 4.5 ps, cooled it to 1400 K in 9 ps and then to 100 K, and relaxed it. r²SCAN at 500 eV (PAW, Γ point, dipole correction) then relaxed it for up to 12 steps, towards 0.12 eV/Å. Atoms tagged 0 stayed where the potentials put them, and those tagged 2 moved as one body. The undoped stacks' and crystalline oxides' values were calculated beforehand in the DFT code, with the same PAW files. A threshold shift is the vacuum step of a blank, which is the same stack with a layer of HfO₂, less this stack's.", "check_against_measurements": "This method missed its check: for six elements, differences between mean shifts were 0.32 V off, where 0.25 was allowed and predicting no change gives 0.44. That supports a large change's direction, and not its size. The other quantities are unchecked. No measured shift was compared for Ba. No measured shift was compared for Ga.", "limits": "There is no silicon channel, gate metal or fixed charge, and the layer was put at the interface by hand. The potentials have no explicit long-range electrostatics. PET-MAD's energies favour large dipoles more than r²SCAN's do, so it probably exaggerates differences between layers. The slab's free faces can set its gap. The melt's height is fixed by an assumed volume for each oxide, which the added thickness mostly repeats.", "note": "This is one small glass. Its step scatters from glass to glass by 0.6 to 1.2 V, depending on the layer, so only the mean of many is a prediction. A state's shares are as the DFT code divides it among the atoms, and another division would give other shares.", "zero_of_the_shifts": "The blank only adds HfO₂ to HfO₂, which should shift nothing, yet its vacuum step lies 0.26 ± 0.05 V from that of the stack with no layer, for an unknown cause. So the zero of these shifts is unsure by about that much, and those from the blank were mostly more negative than the measured ones.", "threshold_shift_of_all_cells_V": {"mean": -0.986, "standard_error": 0.088, "cells": 128, "mean_from_the_stack_with_no_layer": -0.721}, "r2SCAN": {"vacuum_step_hafnia_less_silica_eV": -0.778, "slab_gap_eV": 3.639, "highest_filled_state_shares": {"O": 0.96, "Si": 0.0, "Hf": 0.03, "Ga": 0.0, "Ba": 0.01}, "lowest_empty_state_shares": {"O": 0.52, "Si": 0.47, "Hf": 0.0, "Ga": 0.0, "Ba": 0.01}, "threshold_shift_V": -0.249, "largest_force_left_eV_per_angstrom": 0.083, "dopants": {"Ba": {"effective_coordination_number": 5.49, "oxygen_bond_angstrom": 2.703, "share_of_its_oxygens_on_Si": 0.47, "share_of_its_oxygens_on_Hf": 0.53}, "Ga": {"effective_coordination_number": 3.92, "oxygen_bond_angstrom": 1.831, "share_of_its_oxygens_on_Si": 0.38, "share_of_its_oxygens_on_Hf": 0.62}}, "Si_O_Si_bridges": 43, "oxygens_on_one_Si": 9, "O_O_bonds": 0}, "structure_from_the_learned_potentials": {"cell_angstrom": [10.5, 10.5, 30.0], "elements": "O Si O Si O O O O O O Si O Si O O O O Si O Si O O O Si O O Si O O O O Si Si Si O O Si O Si O O O O O O O Si Si Si O Si O Si Si O Si O O O O Si O Si Si O O O O O O Si O O Hf O O O O O O O Hf O O Hf O O Hf Hf Hf Hf O O O O O Hf O O O O O Hf O Hf Hf Hf O Hf O Hf Hf O O O Hf O Hf Hf O O O O Hf O O O O O O Hf O O Hf O O Hf O O Hf Hf O O O Ga Ba O Ba Ba O O O O Ga O Ba O Ba Ba O O", "tags": "10001100010110110101101110011001111100011100111000100111100001000000010011211212221112221112221121211221212112211211211221221222211222112112221111111111111111111", "positions_angstrom": [[1.102, 3.138, 10.556], [8.499, 0.38, 6.714], [6.005, 5.307, 8.307], [9.253, 5.872, 7.249], [8.115, 2.907, 12.646], [6.972, 3.79, 10.3], [2.183, 1.842, 8.495], [8.112, 10.235, 8.158], [0.698, 2.908, 6.575], [5.726, 7.416, 12.554], [9.8, 2.844, 7.422], [10.34, 6.347, 10.874], [0.979, 1.858, 9.582], [5.594, 0.103, 7.688], [4.966, 1.481, 11.379], [9.466, 10.34, 12.181], [1.512, 9.627, 8.164], [7.291, 7.036, 12.342], [10.091, 1.973, 8.758], [9.318, 7.345, 10.07], [4.414, 3.864, 10.14], [7.318, 10.379, 5.702], [6.44, 9.929, 10.291], [4.423, 2.924, 11.532], [7.996, 7.817, 13.551], [7.854, 5.862, 6.417], [1.434, 7.113, 6.4], [5.632, 9.476, 14.465], [2.947, 8.436, 10.08], [1.994, 0.681, 6.135], [9.397, 4.352, 7.788], [4.864, 8.304, 13.691], [1.35, 3.258, 12.144], [9.328, 2.574, 13.777], [1.256, 9.129, 11.976], [0.159, 7.021, 13.48], [5.011, 2.874, 6.5], [5.503, 6.865, 6.199], [4.252, 7.87, 6.207], [7.904, 7.421, 10.874], [4.15, 7.371, 14.781], [0.915, 0.541, 10.456], [9.069, 6.907, 8.513], [4.816, 9.271, 5.491], [10.014, 8.803, 10.015], [3.716, 8.946, 12.659], [7.058, 3.963, 11.953], [2.5, 8.381, 8.555], [2.096, 2.129, 6.891], [8.59, 2.023, 6.692], [2.629, 8.333, 11.659], [5.71, 4.23, 5.918], [5.738, 3.947, 9.183], [0.749, 6.266, 12.228], [7.524, 5.424, 12.434], [0.026, 9.863, 11.139], [2.296, 6.768, 11.973], [1.685, 7.072, 8.02], [0.053, 6.23, 6.282], [9.991, 10.393, 6.408], [1.025, 9.971, 6.634], [5.516, 3.776, 12.525], [6.66, 10.376, 8.87], [6.28, 5.552, 6.706], [3.852, 8.416, 7.674], [5.303, 1.534, 5.617], [3.381, 3.003, 6.465], [5.571, 2.79, 8.044], [1.128, 8.597, 5.805], [8.967, 1.293, 14.672], [5.718, 0.02, 6.065], [2.946, 6.941, 5.714], [1.224, 5.411, 20.901], [1.098, 9.428, 19.055], [6.43, 9.227, 22.689], [6.412, 7.636, 18.729], [10.029, 8.585, 15.774], [6.428, 3.98, 22.69], [9.511, 3.879, 14.737], [8.181, 3.654, 24.501], [8.18, 8.906, 24.502], [4.678, 5.094, 22.984], [10.185, 5.695, 18.686], [1.187, 0.272, 20.818], [9.714, 6.889, 20.374], [9.929, 9.228, 22.686], [1.187, 1.212, 24.449], [8.179, 10.343, 22.976], [0.183, 7.106, 17.102], [6.345, 9.013, 20.161], [9.742, 1.3, 20.289], [9.932, 1.254, 22.495], [4.681, 1.212, 24.448], [2.926, 3.981, 22.691], [1.978, 3.19, 15.087], [2.942, 10.343, 18.918], [4.68, 10.342, 22.977], [4.702, 7.796, 20.539], [1.177, 3.652, 24.509], [8.036, 0.054, 20.896], [0.15, 2.985, 20.284], [6.429, 6.504, 22.499], [2.929, 7.758, 24.08], [8.254, 5.354, 20.766], [2.929, 2.505, 24.076], [1.071, 4.255, 19.196], [9.93, 2.508, 24.077], [4.831, 0.022, 20.909], [2.437, 2.346, 16.822], [1.175, 8.905, 24.503], [1.179, 5.093, 22.983], [3.124, 1.137, 20.33], [8.097, 2.311, 19.504], [2.932, 1.258, 22.488], [4.823, 2.478, 20.079], [2.968, 6.747, 20.481], [4.675, 3.652, 24.504], [6.455, 6.172, 20.218], [4.373, 4.052, 18.882], [9.932, 3.977, 22.69], [8.172, 1.215, 24.446], [4.178, 3.367, 16.999], [1.185, 6.465, 24.452], [1.178, 10.344, 22.975], [6.387, 0.05, 18.825], [2.934, 6.508, 22.496], [2.928, 9.232, 22.694], [9.929, 6.504, 22.499], [8.181, 6.464, 24.454], [10.241, 0.399, 18.586], [6.535, 1.449, 20.29], [6.428, 1.255, 22.49], [4.68, 8.902, 24.502], [6.43, 7.756, 24.081], [2.554, 2.701, 19.034], [9.845, 8.223, 18.75], [9.93, 7.76, 24.078], [4.629, 5.222, 20.819], [1.342, 5.868, 16.012], [6.427, 2.507, 24.074], [8.181, 5.094, 22.981], [4.68, 6.461, 24.458], [7.925, 7.835, 20.712], [1.796, 8.246, 17.601], [0.58, 4.292, 15.584], [8.323, 10.06, 16.982], [2.524, 0.558, 16.192], [0.833, 10.349, 14.308], [3.68, 5.014, 14.419], [0.999, 4.731, 12.679], [2.87, 5.448, 18.868], [0.286, 2.312, 12.958], [9.037, 6.216, 16.136], [9.292, 7.248, 14.644], [0.604, 3.411, 17.318], [4.158, 9.087, 16.835], [2.97, 3.082, 12.336], [8.274, 4.127, 17.388], [6.942, 0.259, 12.64], [1.303, 7.937, 20.448], [6.193, 4.816, 18.719]]}, "structure_after_r2SCAN": {"cell_angstrom": [10.5, 10.5, 30.0], "elements": "O Si O Si O O O O O O Si O Si O O O O Si O Si O O O Si O O Si O O O O Si Si Si O O Si O Si O O O O O O O Si Si Si O Si O Si Si O Si O O O O Si O Si Si O O O O O O Si O O Hf O O O O O O O Hf O O Hf O O Hf Hf Hf Hf O O O O O Hf O O O O O Hf O Hf Hf Hf O Hf O Hf Hf O O O Hf O Hf Hf O O O O Hf O O O O O O Hf O O Hf O O Hf O O Hf Hf O O O Ga Ba O Ba Ba O O O O Ga O Ba O Ba Ba O O", "tags": "10001100010110110101101110011001111100011100111000100111100001000000010011211212221112221112221121211221212112211211211221221222211222112112221111111111111111111", "positions_angstrom": [[1.097, 3.143, 10.532], [8.499, 0.38, 6.714], [6.005, 5.307, 8.307], [9.253, 5.872, 7.249], [8.126, 2.947, 12.574], [6.978, 3.801, 10.279], [2.183, 1.842, 8.495], [8.112, 10.235, 8.158], [0.698, 2.908, 6.575], [5.631, 7.448, 12.47], [9.8, 2.844, 7.422], [10.351, 6.347, 10.797], [0.978, 1.851, 9.578], [5.594, 0.103, 7.688], [4.932, 1.462, 11.219], [9.441, 10.392, 12.164], [1.512, 9.627, 8.164], [7.197, 7.064, 12.271], [10.091, 1.973, 8.758], [9.292, 7.35, 10.057], [4.41, 3.91, 10.128], [7.318, 10.379, 5.702], [6.465, 9.87, 10.278], [4.407, 2.897, 11.462], [7.895, 7.91, 13.434], [7.854, 5.862, 6.417], [1.434, 7.113, 6.4], [5.617, 9.55, 14.372], [2.941, 8.452, 10.079], [1.994, 0.681, 6.135], [9.397, 4.352, 7.788], [4.834, 8.36, 13.644], [1.356, 3.261, 12.119], [9.316, 2.628, 13.722], [1.196, 9.113, 11.955], [0.062, 7.007, 13.375], [5.011, 2.874, 6.5], [5.503, 6.865, 6.199], [4.252, 7.87, 6.207], [7.854, 7.358, 10.809], [4.172, 7.43, 14.761], [0.909, 0.53, 10.444], [9.069, 6.907, 8.513], [4.816, 9.271, 5.491], [9.941, 8.826, 10.016], [3.644, 8.997, 12.665], [7.036, 3.978, 11.924], [2.5, 8.381, 8.555], [2.096, 2.129, 6.891], [8.59, 2.023, 6.692], [2.589, 8.359, 11.649], [5.71, 4.23, 5.918], [5.738, 3.947, 9.183], [0.734, 6.272, 12.165], [7.404, 5.452, 12.449], [-0.013, 9.879, 11.128], [2.283, 6.79, 11.954], [1.685, 7.072, 8.02], [0.053, 6.23, 6.282], [9.991, 10.393, 6.408], [1.025, 9.971, 6.634], [5.512, 3.689, 12.489], [6.66, 10.376, 8.87], [6.28, 5.552, 6.706], [3.852, 8.416, 7.674], [5.303, 1.534, 5.617], [3.381, 3.003, 6.465], [5.571, 2.79, 8.044], [1.128, 8.597, 5.805], [8.916, 1.374, 14.629], [5.718, 0.02, 6.065], [2.946, 6.941, 5.714], [1.198, 5.622, 20.685], [1.063, 9.635, 18.852], [6.392, 9.449, 22.469], [6.38, 7.928, 18.49], [9.986, 8.724, 15.587], [6.389, 4.203, 22.47], [9.491, 3.964, 14.63], [8.142, 3.876, 24.281], [8.141, 9.128, 24.282], [4.639, 5.317, 22.764], [10.162, 5.873, 18.495], [1.148, 0.468, 20.608], [9.683, 7.086, 20.162], [9.89, 9.451, 22.466], [1.148, 1.434, 24.229], [8.14, 10.566, 22.756], [0.168, 7.263, 16.924], [6.319, 9.264, 19.951], [9.728, 1.512, 20.087], [9.893, 1.476, 22.275], [4.642, 1.434, 24.228], [2.888, 4.204, 22.471], [1.958, 3.322, 14.917], [2.905, 10.559, 18.729], [4.642, 10.564, 22.757], [4.668, 8.014, 20.299], [1.139, 3.874, 24.289], [7.996, 0.267, 20.675], [0.2, 3.159, 20.096], [6.391, 6.727, 22.279], [2.89, 7.98, 23.861], [8.202, 5.571, 20.541], [2.89, 2.728, 23.856], [1.064, 4.452, 18.988], [9.891, 2.73, 23.857], [4.802, 0.254, 20.693], [2.454, 2.51, 16.651], [1.136, 9.128, 24.283], [1.14, 5.315, 22.764], [3.1, 1.361, 20.12], [8.087, 2.559, 19.352], [2.893, 1.481, 22.269], [4.807, 2.71, 19.861], [2.934, 6.957, 20.266], [4.636, 3.874, 24.285], [6.417, 6.423, 19.981], [4.359, 4.283, 18.663], [9.894, 4.2, 22.47], [8.134, 1.438, 24.226], [4.173, 3.586, 16.78], [1.147, 6.687, 24.233], [1.139, 10.567, 22.756], [6.35, 0.309, 18.616], [2.895, 6.73, 22.276], [2.889, 9.455, 22.474], [9.89, 6.726, 22.279], [8.142, 6.686, 24.234], [10.2, 0.599, 18.379], [6.509, 1.693, 20.096], [6.389, 1.477, 22.27], [4.642, 9.124, 24.282], [6.392, 7.978, 23.861], [2.563, 2.922, 18.824], [9.821, 8.416, 18.546], [9.891, 7.983, 23.858], [4.6, 5.445, 20.596], [1.324, 6.008, 15.863], [6.389, 2.729, 23.854], [8.142, 5.316, 22.761], [4.641, 6.684, 24.238], [7.891, 8.05, 20.482], [1.755, 8.466, 17.38], [0.571, 4.434, 15.424], [8.263, 10.166, 16.828], [2.617, 0.736, 16.021], [0.892, 10.447, 14.262], [3.734, 5.078, 14.299], [1.012, 4.746, 12.613], [2.844, 5.666, 18.649], [0.27, 2.334, 12.921], [8.994, 6.366, 16.007], [9.217, 7.381, 14.509], [0.584, 3.556, 17.146], [4.2, 9.214, 16.758], [2.971, 3.047, 12.284], [8.264, 4.271, 17.222], [6.931, 0.324, 12.589], [1.279, 8.148, 20.241], [6.15, 5.092, 18.465]]}, "run_times": ["melt and quench of 2 cells with the learned potential PET-MAD, 64 runs (161 atoms): 2,061 to 5,702 s each on 4 vCPUs (AMD EPYC, Intel Xeon).", "r²SCAN relaxation, 128 runs (161 atoms): 118 to 1,322 s each on 16 vCPUs (AMD EPYC, Intel Xeon).", "HSE06 single point, 4 runs (161 atoms): 533 to 965 s each on 16 vCPUs (AMD EPYC, Intel Xeon)."]}